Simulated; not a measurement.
{"formula": "CuAgAu3", "space_group": "C2/m", "property": "orbital make-up of the electronic states", "method": {"name": "r²SCAN, with Löwdin's projections of the states", "program": "our DFT code", "known_error": "In our tests on 61 crystals, our DFT code and VASP agreed within 0.05 eV on a centre and 1 point on a share nine times in ten, but another choice of orbitals often changes a share by 10 to 60% of itself, and typically moves a centre by 0.1 eV, or by 0.3 for an early metal's d and 0.7 for a metal's p."}, "notes": ["Our DFT code projects the states on free atoms' orbitals, made orthogonal by Löwdin's method, and our own script averages over energy, so counts and shares are approximate.", "A shell's centre is the mean energy of the middle 80% of its filled states, over all its element's atoms, and its marks are the means around their 10% and 90% points. Its count includes its share of the bonds, so a formally empty shell has one too.", "Energies are from the Fermi level, and states are counted down to −12 eV. A shell may have gaps between its marks, so its centre is a mean and needn't be a level. Weight in a distant band can pull a mark far out, and the centre too.", "Densities of states are of both spins, and are converged to about 5%, except beside narrow peaks and in dips. Those at the Fermi level are averaged over about 0.1 eV, so beside a steep edge they take in its tail.", "These states are calculated without spin–orbit coupling, which would split Au 5d."], "caution": "Some of these results are doubtful; see the notes after them.", "values": {"filled_shells": {"Cu 3d": {"electrons_per_atom": 9.8, "centre_eV": -2.32, "lower_mark_eV": -4.0, "upper_mark_eV": -1.7}, "Ag 4d": {"electrons_per_atom": 9.9, "centre_eV": -4.78, "lower_mark_eV": -6.4, "upper_mark_eV": -3.0}, "Au 5d": {"electrons_per_atom": 9.8, "centre_eV": -4.39, "lower_mark_eV": -6.3, "upper_mark_eV": -2.3}}, "states_at_the_fermi_level_per_eV_per_atom": 0.29, "mean_states_per_eV_per_atom_in_ranges_from_the_fermi_level": {"−1.5 to 0 eV": 0.29, "−0.3 to 0 eV": 0.28, "0 to 0.3 eV": 0.28, "0 to 1.5 eV": 0.26}, "shares_at_the_fermi_level_percent": {"Au 5d": 18, "Cu 3d": 7, "Ag 4d": 3, "the rest": 71}, "states_at_the_fermi_level_per_eV_per_atom_of_its_element": {"Cu 3d": 0.1, "Ag 4d": 0.045, "Au 5d": 0.087}}, "structure": {"cell": {"a": 17.265, "b": 2.821, "c": 7.264, "beta": 110.52}, "sites": [["Cu", "4i", 0.1126, 0, 0.4791], ["Ag", "4i", 0.1748, 0, 0.9032], ["Au", "4i", 0.2481, 0, 0.328], ["Au", "4i", 0.4097, 0, 0.872], ["Au", "4i", 0.4706, 0, 0.3003]], "relaxed_in": "r²SCAN", "starting_structure": "a calculated one from the Alexandria database"}, "ground_state": {"method": "r²SCAN", "program": "our DFT code", "energy_above_hull_meV_per_atom": 55, "magnetic_order": "none"}, "notes_on_the_results": {"notes": ["Within 1.5 eV of the Fermi level the density of states, per eV and atom and averaged over about 0.1 eV, is highest (0.41) at the lower end of that range. Within 1.5 eV of the Fermi level it is lowest (0.25) at +0.55 eV.", "The rest of the states lies in shells that aren't named, such as most elements' outer s, or in no orbital, as between the atoms. At the Fermi level it is so large that the named shells are a poor description. Most metals' empty p shells aren't projected on, so their neighbours' counts and shares take in part of that weight.", "The remaining notes are on the crystal's structure and ground state.", "The crystal's relaxation moved far from the starting structure."]}, "run_times": {"this_property": ["Our DFT code, r²SCAN single point with density of states (10 atoms, 845 k-points, 5,760-point k-mesh for the density of states): 3.3 min on 16 vCPUs (Intel Xeon)."]}}